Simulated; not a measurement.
{"formula": "CaSi2O5", "space_group": "C2/c", "property": "the elastic constants, and the bulk, shear and Young's moduli", "method": {"name": "small strains, starting from the crystal as relaxed in optB86b-vdW", "program": "VASP 6.6.1", "run_in": "optB86b-vdW", "as_run": ["VASP strained the relaxed crystal, in optB86b-vdW."], "by_quantity": ["bulk modulus: optB86b-vdW, Hill's mean"], "in_general": "The cell is strained slightly along each independent direction, its atoms are relaxed, and the elastic constants are read from the stresses, in the ground state's own method and magnetic order. The moduli are Hill's means for a dense polycrystal at 0 K. They say how a perfect crystal gives at first, and nothing of when it yields or breaks. Our DFT code, VASP or ABINIT gives the forces and stresses, and our own scripts fit the constants to them. Outside our DFT code they also relax the atoms, and they correct VASP's stress for its cutoff."}, "notes": ["VASP strained the relaxed crystal, in optB86b-vdW."], "caution": "Some of these results are doubtful; see the notes after them.", "values": {"bulk_modulus_in_GPa": 169, "shear_modulus_in_GPa": 61, "Young's_modulus_in_GPa": 163}, "structure": {"cell": {"a": 6.363, "b": 8.434, "c": 6.581, "beta": 113.17}, "sites": [["Ca", "4e", 0, 0.3293, 0.25], ["Si", "4a", 0, 0, 0], ["Si", "4e", 0, 0.6858, 0.25], ["O", "4e", 0, 0.061, 0.25], ["O", "8f", 0.0981, 0.2004, 0.604], ["O", "8f", 0.1966, 0.4336, 0.9162]], "relaxed_in": "optB86b-vdW", "starting_structure": "a guess that was made from an entry of the Crystallography Open Database, and that a learned potential may have relaxed"}, "notes_on_the_results": {"notes": ["Elastic constants in GPa (atoms relaxed under strains of about 1%, x along a and y in the plane of a and b): C₁₁ = 260, C₁₂ = 86.5, C₁₃ = 90.3, C₂₂ = 388, C₂₃ = 110, C₃₃ = 357, C₄₄ = 21.2, C₅₅ = 108, C₆₆ = 88.4, C₁₅ = 49.5, C₂₅ = 10.5, C₃₅ = −7.4, C₄₆ = 32.9.", "A polycrystal, by Hill's mean: bulk modulus 169 GPa, shear modulus 60.7 GPa, Young's modulus 163 GPa, Poisson's ratio 0.34. The crystal is so anisotropic that the mean is only a rough guide, since Reuss's and Voigt's bounds put the shear modulus between 30.0 and 91.5 GPa."]}, "run_times": {"this_calculation": ["The learned potential PET-OMat, finite-difference Hessian to precondition DFT's relaxation, 9 runs (16 atoms): 9 to 11 s each on 4 vCPUs (AMD EPYC), summing to 89 s.", "VASP, optB86b-vdW relaxation in a fixed cell for the elastic constants, 9 runs (16 atoms, 120 k-points): from 73 s (2 steps) to 4.5 min (4 steps) on 32 vCPUs, summing to 24 min.", "Together these used 13 vCPU-hours."]}}